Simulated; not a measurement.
{"formula": "Rb2AgICl4", "space_group": "C2/c", "property": "Bader charges", "method": {"name": "r²SCAN+rVV10, with Bader's analysis of the density", "program": "our DFT code", "known_error": "In our tests on over 100 crystals, our DFT code's and VASP's mean charges of an element differed by 0.01 e in the median, and by about 0.3 e at most, in perchlorates, where our DFT code's match a calculation with all the electrons."}, "notes": ["Sites are numbered by element in the order of the structure's list, and are given only where an element's atoms differ by 0.05 e or more.", "A Bader charge is not an oxidation state: in a salt it's usually smaller, and in an alloy it also counts how the atoms share the space.", "Our own script averages the atoms' charges, and gives any maximum of the density on a bond between two like atoms of a non-metal or metalloid to those atoms.", "The values leave out spin–orbit coupling.", "The remaining notes are on the crystal's structure and ground state.", "The gap of a halide in r²SCAN+rVV10 is typically 25 to 35% too narrow, by our tests."], "caution": "The crystal's structure or ground state is in some doubt; see the notes after the results.", "structure": {"cell": {"a": 11.193, "b": 13.957, "c": 8.912, "beta": 126.52}, "sites": [["Rb", "4a", 0, 0, 0], ["Rb", "4c", 0.25, 0.25, 0], ["Ag", "4d", 0.25, 0.25, 0.5], ["I", "4b", 0, 0.5, 0], ["Cl", "8f", 0.0639, 0.2232, 0.5459], ["Cl", "8f", 0.247, 0.0081, 0.941]], "relaxed_in": "r²SCAN+rVV10", "starting_structure": "a calculated one from the Alexandria database"}, "values": {"mean_charges_e": {"Rb": 0.87, "Ag": 0.55, "I": 0.35, "Cl": -0.66}, "charges_of_unlike_sites_e": {"Cl1": -0.71, "Cl2": -0.61}, "mean_basin_volumes_Å3": {"Rb": 28.5, "Ag": 30.5, "I": 45.1, "Cl": 35.4}}, "ground_state": {"method": "r²SCAN+rVV10", "program": "our DFT code", "energy_above_hull_meV_per_atom": 125, "magnetic_order": "none"}, "notes_on_the_results": {"notes": ["The remaining notes are on the crystal's structure and ground state.", "The crystal's relaxation moved far from the starting structure."]}, "run_times": {"this_property": ["Our DFT code, r²SCAN+rVV10 single point with Bader charges (16 atoms, 72 k-points): 19 s on 16 vCPUs (Intel Xeon)."]}}